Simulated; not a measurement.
{"formula": "Ca3AlN3", "space_group": "P2_1/c", "property": "band gap", "method": {"name": "HSE06, without phonons or spin–orbit coupling, but for the values that name the coupling", "program": "dft", "known_error": "In our tests on 150 semiconductors to which it gave 1 to 4 eV, HSE06 missed the measured gap by 0.3 eV on average, and was up to about 1 eV too narrow in ionic ones."}, "notes": ["HSE06's band edges were sought on its k-mesh, at points where the ground state's bands lie at or near their edges, and where its own levels pointed to a narrower gap. So a place that symmetry doesn't fix is usually taken from those bands, and is only rough.", "Coordinates of k are in the reciprocal axes of the conventional cell."], "values": {"band_gap_eV": 3.64, "gap_type": "indirect", "valence_top_at": "near k = (0.45, 0.02, 0.39)", "conduction_bottom_at": "Γ", "least_direct_gap_eV": 3.77, "least_direct_gap_at": "Γ", "band_gap_with_spin_orbit_eV": 3.64}, "structure": {"cell": {"a": 6.854, "b": 6.099, "c": 9.761, "beta": 93.83}, "sites": [["Ca", "4e", 0.076, 0.1419, 0.1494], ["Ca", "4e", 0.3529, 0.7175, 0.8047], ["Ca", "4e", 0.3729, 0.2069, 0.9238], ["Al", "4e", 0.1602, 0.5904, 0.0601], ["N", "4e", 0.1033, 0.0388, 0.3823], ["N", "4e", 0.2584, 0.6242, 0.5288], ["N", "4e", 0.3397, 0.0685, 0.6762]], "relaxed_in": "r²SCAN", "starting_structure": "a calculated one from the Materials Project"}, "ground_state": {"method": "r²SCAN", "program": "dft", "energy_above_hull_meV_per_atom": 0, "band_gap_eV": 3.1, "magnetic_order": "none"}, "notes_on_the_results": {"notes": ["Spin–orbit coupling doesn't change the gap in r²SCAN on this structure, and so is taken not to change HSE06's."]}, "run_times": {"this_property": ["HSE06 single point with band energies (28 atoms, 18 k-points, bands at 6 k-points): 1.8 min on 16 vCPUs (AMD EPYC).", "r²SCAN+SOC single point with band energies (28 atoms, 24 k-points, with a search for the band edges): 12 min on 16 vCPUs (AMD EPYC).", "Together these used 3.8 vCPU-hours.", "Of these, the runs added for a study of the band edges with spin–orbit coupling used 3.3 vCPU-hours."]}}